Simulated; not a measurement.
{"formula": "C16H38I2N4O2", "space_group": "P-1", "property": "Bader charges", "method": {"name": "r²SCAN+rVV10, with Bader's analysis of the density", "program": "our DFT code", "known_error": "In our tests on over 100 crystals, our DFT code's and VASP's mean charges of an element differed by 0.01 e in the median, and by about 0.3 e at most, in perchlorates, where our DFT code's match a calculation with all the electrons."}, "notes": ["Sites are numbered by element in the order of the structure's list, and are given only where an element's atoms differ by 0.05 e or more.", "A Bader charge is not an oxidation state: in a salt it's usually smaller, and in an alloy it also counts how the atoms share the space.", "Our own script averages the atoms' charges, and gives any maximum of the density on a bond between two like atoms of a non-metal or metalloid to those atoms.", "The values leave out spin–orbit coupling.", "The remaining notes are on the crystal's structure and ground state.", "In a crystal of molecules, the gap in r²SCAN+rVV10 was typically 35 to 45% narrower than by G₀W₀ in our tests.", "With spin–orbit coupling a gap in r²SCAN+rVV10 is usually too narrow, so it needn't be nearer the real one than the gap without."], "values": {"mean_charges_e": {"C": 0.19, "H": 0.15, "O": -1.22, "N": -1.2, "I": -0.72}, "charges_of_unlike_sites_e": {"C1": -0.03, "C2": 0.76, "C3": 0.31, "C4": -0.04, "C5": 0.29, "C6": 0.35, "C7": -0.06, "C8": -0.05, "H1": 0.57, "H2": 0.07, "H3": 0.06, "H4": 0.07, "H5": 0.03, "H6": 0.5, "H7": 0.57, "H8": 0.06, "H9": 0.06, "H10": 0.05, "H11": 0.07, "H12": 0.45, "H13": 0.06, "H14": 0.01, "H15": 0.03, "H16": 0.04, "H17": 0.05, "H18": 0.03, "H19": 0.03, "N1": -1.3, "N2": -1.1}, "mean_basin_volumes_Å3": {"C": 8.3, "H": 5.6, "O": 19.3, "N": 11.9, "I": 52.6}}, "structure": {"cell": {"a": 8.445, "b": 8.52, "c": 8.604, "alpha": 76, "beta": 65.67, "gamma": 74.51}, "sites": [["C", "2i", 0.044, 0.3291, 0.2088], ["C", "2i", 0.1248, 0.6881, 0.6374], ["C", "2i", 0.218, 0.2812, 0.2389], ["C", "2i", 0.2211, 0.3866, 0.3573], ["C", "2i", 0.2501, 0.972, 0.2403], ["C", "2i", 0.2778, 0.8065, 0.3498], ["C", "2i", 0.2864, 0.5834, 0.6662], ["C", "2i", 0.3722, 0.2972, 0.0669], ["H", "2i", 0.0244, 0.768, 0.1361], ["H", "2i", 0.035, 0.4577, 0.1464], ["H", "2i", 0.0491, 0.2603, 0.1135], ["H", "2i", 0.1286, 0.9921, 0.2162], ["H", "2i", 0.1217, 0.3665, 0.4868], ["H", "2i", 0.1195, 0.1076, 0.4424], ["H", "2i", 0.1872, 0.8027, 0.9786], ["H", "2i", 0.1956, 0.5154, 0.3013], ["H", "2i", 0.2759, 0.5899, 0.7955], ["H", "2i", 0.2898, 0.4543, 0.6638], ["H", "2i", 0.3069, 0.7127, 0.2696], ["H", "2i", 0.3425, 0.0797, 0.3689], ["H", "2i", 0.3613, 0.9794, 0.1176], ["H", "2i", 0.3511, 0.3572, 0.3672], ["H", "2i", 0.3641, 0.2366, 0.9727], ["H", "2i", 0.3941, 0.7949, 0.381], ["H", "2i", 0.3668, 0.4282, 0.0162], ["H", "2i", 0.4091, 0.6188, 0.5715], ["H", "2i", 0.4984, 0.2467, 0.0835], ["O", "2i", 0.1442, 0.7148, 0.072], ["N", "2i", 0.1183, 0.7867, 0.5013], ["N", "2i", 0.2356, 0.1053, 0.3321], ["I", "2i", 0.2809, 0.045, 0.745]], "relaxed_in": "r²SCAN+rVV10", "starting_structure": "a measured one from the Crystallography Open Database"}, "ground_state": {"method": "r²SCAN+rVV10", "program": "our DFT code", "energy_above_hull_meV_per_atom": 91, "magnetic_order": "none"}, "run_times": {"this_property": ["Our DFT code, r²SCAN+rVV10 single point with Bader charges (62 atoms, 80 k-points): 37 s on 16 vCPUs (AMD EPYC)."]}}